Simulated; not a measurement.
{"formula": "BaVSe3", "space_group": "P6_3/mmc", "property": "phonon-limited electrical resistivity", "method": {"name": "An attempt at harmonic phonons and their coupling to each spin's electrons by linear response in PBEsol, without spin–orbit coupling", "program": "dft", "known_error": "It leaves out magnons and disorder of the spins, and in our tests it gave 0.24 to 0.79 times the measured resistivities of seven magnets that are ordered at 300 K, and Fe's current a polarisation of 21%, against 77% measured in a film (arXiv:2412.20531)."}, "notes": ["It's in PBEsol since we don't run r²SCAN's linear response on magnets.", "The remaining notes are on the crystal's structure and ground state.", "A real form can lie above another if it is made at high pressure or temperature. DFT can also misrank two forms, as r²SCAN puts rutile above anatase, and hcp Co above bcc.", "Without a U, r²SCAN can turn an insulating sulfide or selenide with moments into a metal, as r²SCAN did GaV₄S₈ in our tests, though most such metals had no gap in HSE06 either.", "r²SCAN can give a metal moments that are too large, or that the real one lacks, and can choose the wrong order."], "values": {"resistivity_300K_microohm_cm": null}, "structure": {"cell": {"a": 6.983, "c": 6.024}, "sites": [["Ba", "2c", "1/3", "2/3", 0.25], ["V", "2a", 0, 0, 0], ["Se", "6h", 0.8333, 0.6666, 0.25]], "relaxed_in": "r²SCAN", "starting_structure": "a measured one from the Crystallography Open Database"}, "ground_state": {"method": "r²SCAN", "program": "dft", "energy_above_hull_meV_per_atom": 21, "magnetic_order": "ferromagnetic"}, "notes_on_the_results": {"notes": ["No value is given. In PBEsol it has an imaginary harmonic phonon, of 19.7i meV at Γ. In this magnetic order the crystal may distort, or be held by its atoms' own motion, or the functional may be wrong. Over the two modes of that frequency, V has 96% of the atoms' mean square displacement. That displacement is 96% in the plane of a and b. Of the mean square motion between V and its nearest neighbours (Se), 25% is along the bonds and the rest across them. The run stops at the first phonon past about 2.5i meV, so any that it hadn't reached may be more strongly imaginary. For the linear response, the crystal was first relaxed again in PBEsol, where its volume is 6.4% smaller. The moments within its atoms' spheres are 39% below the ground state's, and its net moment is 0.89 μB per formula unit, against the ground state's 1.01.", "The remaining notes are on the crystal's structure and ground state.", "Another structure of this formula, one from the Materials Project in space group Cmc2_1, lies 15 meV per atom below the crystal."]}, "run_times": {"this_property": ["PBEsol single point, 2 runs (10 atoms, spin-polarised): 12 s (4×4×4 k-mesh) and 30 s (576 k-points) on 4 vCPUs (AMD EPYC).", "PBEsol relaxation (10 atoms, 162 k-points, spin-polarised, 6 steps): 11 s on 16 vCPUs (AMD EPYC).", "PBEsol DFPT electron–phonon coupling with its ground state and Boltzmann resistivity, stopped early after an imaginary phonon (10 atoms, 6×6×6 k-mesh, 2×2×2 q-mesh, spin-polarised): 1.8 min on 60 vCPUs (AMD EPYC).", "Together these used 1.9 vCPU-hours."]}}